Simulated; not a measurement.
{"property": "capture of carriers at a defect's level", "host": "4H-SiC", "formula": "SiC", "space_group": "P6_3mc", "defect": "B on a site of Si next to a vacancy of Si", "symbol": "B_Si–v_Si", "level": "(0/-1)", "lies_on": "the hexagonal site of Si and the hexagonal site of Si", "series": ["Capture at the levels of B_Si–v_Si in 4H-SiC", "Capture at the (0/-1) level of B_Si in 4H-SiC, alone and with a neighbouring defect", "Capture at the (0/-1) level of v_Si in 4H-SiC, alone and with a neighbouring defect"], "method": "Every value is calculated by DFT, and not measured, in our plane-wave PAW DFT code. Each is under its method's name: the screened hybrid HSE06; DD-r²SCAN, which is r²SCAN with a share of 1/ε∞ = 0.151 of unscreened exact exchange; the middle-range hybrid HISS; or plain r²SCAN, whose gap is too narrow. The cell has 160 sites, on r²SCAN's lattice, with a shifted 2×2×2 k-mesh and smooth cutoffs centred on 390 eV (HSE06, DD-r²SCAN, HISS and r²SCAN). Each charge's start came from a search of many sites, shapes and spins in r²SCAN and HSE06, on an earlier build. HSE06 relaxed those starts. To find two states that a downhill path joins, one charge's structure is then given the other charge and relaxed. Each method relaxed both states at those spins, and followed each along the line through the minima, with closed shells kept unpolarised. Lower electronic states were searched for at both minima's structures, and not at the other points. The points take a looser SCF tolerance than the default, which moved a test's energy by under 0.2 meV. Where the carrier leaves its orbital on the defect, the difference of the two curves is extended as a straight line. Levels have Kumagai and Oba's correction (Phys. Rev. B 89, 195205), and count from that method's own band edges. The ions beyond the cell are added, as a second vibration that a point charge displaces, to the relaxation energies, Huang–Rhys factors, light, barriers and cross-sections. Cross-sections follow Alkauskas, Yan and Van de Walle (Phys. Rev. B 90, 075202), on each method's anharmonic curves. All take HSE06's electron–phonon coupling with the bands within 26 meV of the edge, uncorrected for the cell's charge, and a point charge's Sommerfeld factor at HSE06's harmonic mean mass. That analysis is by our own code. There is no spin–orbit coupling, dispersion term, vibrational entropy or narrowing of the gap by vibrations.", "lab_check": {"result": "This kind missed most of the marks that were set before it was compared with measurements. Only its levels passed. The figures are HSE06's, mostly for Si, Ge and GaN, and no gate oxide or silicon nitride was checked.", "levels": "Passed in HSE06 and DD-r²SCAN, and missed in the other two. 55 of 57 were found, and missed by 0.13 eV on average (10% of the gap), and by up to 0.67. DD-r²SCAN's missed by 0.13, HISS's by 0.18 and r²SCAN's by 0.28. Differences within a host missed by 0.14 eV, which is 90% of their mean size, though those over 0.2 eV had the right sign in 93% of pairs. The only three in oxides (Ga₂O₃ and ZnO) were all about 0.4 eV too shallow (34 to 71% of their depth). HSE06's gaps of GaN and AlN are 8% too narrow, and the other hybrids' 5 to 16% too wide. Oxides' gaps may be further off.", "relaxation_energies": "Missed. 20 were too large by 0.17 eV on average (53% of the measured mean), as an offset and not a factor, and the other hybrids' were larger still. In GaN about 0.07 eV of that comes from how the measured ones are defined. Changes within a host were good to 28%, and those over 0.1 eV had the right sign in 96% of pairs. Ten phonon energies were 37% too low, largely as they leave out the ions beyond the cell.", "light": "Missed. All 16 energies were too low, by 0.45 eV on average (17%; DD-r²SCAN's missed by 12% and HISS's by 11%) and by up to 1.3 in ZnO, though changes over 0.2 eV within a host all had the right sign. Ten widths in GaN were within 11% on average, but their order was unreliable.", "cross_sections": "Missed badly. 30 of 44 got a value. The 16 that release under three times their relaxation energy were off by a median factor of 10, and by up to 10⁵. The other 14 were off by a median factor of about 6,000, and by up to 10¹⁰ or more, nearly all too low, as were all 7 at attractive centres.", "barriers": "Missed. The cross-sections' own had a value for only 11, which missed by 0.02 eV on average, or as much as their size. Of the 16 classical barriers on the curves, 8 were under 0.1 eV, and the rest were 0.12 to 2.3 eV. So a high barrier or a small cross-section here doesn't show that the real capture is slow."}, "known_error": "A random sample, of 69 levels of 25 defects, was repeated in HSE06 in a cell about twice as large, at one k-point. In gaps over 2 eV the levels moved by 0.3% of the gap on average, the relaxation energies by 1.5% of their mean and the barriers by 5% of theirs. In narrower gaps those were 1.3%, 7% and 27%, the last mostly in a few cases. Cross-sections typically moved under twofold, but at worst by over 10⁵ (in Ge). By the later, fuller set of those repeats, about one in nine distances between the minima, and one in seven Huang–Rhys factors, moved by 10% or more. Searching 26 crossings in all coordinates changed their barriers by about 20% of their mean, and lowered 5 by over 0.1 eV. In a small cell, VASP's HSE06 repeated 172 sums of the two relaxation energies to 0.3% of their mean in the wider gaps, and to 0.5% in the narrower. In one more it ended in another electronic state, and was 55% higher. A barrier that rests on an extended curve is rough. Searching 61 defects again, with three times the random moves, found a lower state at 7 of their 183 stable charges (4%).", "definitions": "Q is the mass-weighted distance along the straight line from the higher charge's minimum (x = 0) to the lower's (x = 1). A charge's relaxation energy is its energy at the other's structure above its own minimum. Its phonon energy is from the cell's curvature along Q about that minimum, and its Huang–Rhys factor counts the phonons in its relaxation. A barrier on the curves is the least classical energy at which the two states meet, with the carrier at its band's edge. Tunnelling or a crossing off the line can make a real activation energy far lower, and a repulsive centre's field adds to it. Marcus's is (released − λ)²/4λ, for the mean relaxation energy λ, where the two are within twofold. A capture is inverted if it releases more than the final charge's relaxation energy. Light's energies are vertical ones, between the level and that band's edge. They're given where they lie in the gap and both charges keep the carrier on the defect, and don't show that it glows. A width is at half height, for a Gaussian. It takes one vibration along the line for all those in the cell, and so is narrower than they would give wherever soft and stiff ones both take part. A cross-section is for direct capture by many phonons alone, into one final structure, and is the coefficient over √(3kT/m), with the density-of-states mass. It leaves out capture through excited or hydrogen-like states, other vibrations, Auger capture and light, so a real one can be far larger. The carrier is taken to be in its band, though many oxides trap holes by themselves. A host's atom between the sites, with an empty site beside it, has sometimes just swung aside by about 1 Å, with its bonds whole. A small v is a vacancy.", "notes_with_values_in_HSE06_unless_they_name_another_method": ["Some of these results are doubtful; see the notes after them."], "band_gap_eV": {"HSE06": 3.14, "DD-r²SCAN": 3.5, "HISS": 3.68, "r²SCAN": 2.61}, "level_above_valence_band_eV": {"HSE06": 1.03, "DD-r²SCAN": 1.03, "HISS": 1.18, "r²SCAN": 0.63}, "distance_between_the_minima_u½Å": {"HSE06": 1.37, "DD-r²SCAN": 1.3, "HISS": 1.49, "r²SCAN": 1.03}, "longest_move_of_an_atom_Å": {"HSE06": 0.22, "DD-r²SCAN": 0.21, "HISS": 0.24, "r²SCAN": 0.16}, "part_of_each_relaxation_energy_from_ions_beyond_the_cell_eV": 0.09, "states": [{"charge": 0, "net_spin_μB": 1, "structure_in_HSE06": "One B lies on a 4-fold site of Si, with 4 C at 1.58 to 1.93 Å. A 4-fold site of Si is empty, 3.03 Å from the B.", "relaxation_energy_eV": {"HSE06": 0.44, "DD-r²SCAN": 0.45, "HISS": 0.55, "r²SCAN": 0.32}, "phonon_energy_meV": {"HSE06": 36, "DD-r²SCAN": 39, "HISS": 37, "r²SCAN": 41}, "Huang_Rhys_factor": {"HSE06": 10.0, "DD-r²SCAN": 9.9, "HISS": 13.0, "r²SCAN": 6.4}}, {"charge": -1, "net_spin_μB": 0, "structure_in_HSE06": "One B lies on a 4-fold site of Si, with 4 C at 1.66 to 1.77 Å. A 4-fold site of Si is empty, 3.11 Å from the B.", "relaxation_energy_eV": {"HSE06": 0.65, "DD-r²SCAN": 0.68, "HISS": 0.92, "r²SCAN": 0.43}, "phonon_energy_meV": {"HSE06": 56, "DD-r²SCAN": 59, "HISS": 60, "r²SCAN": 57}, "Huang_Rhys_factor": {"HSE06": 11.0, "DD-r²SCAN": 11.0, "HISS": 15.0, "r²SCAN": 6.7}}], "electron_capture": {"reaction": "B_Si–v_Si(0) + e⁻ → B_Si–v_Si(-1)", "centre": "neutral", "energy_released_eV": {"HSE06": 2.11, "DD-r²SCAN": 2.47, "HISS": 2.5, "r²SCAN": 1.98}, "barrier_rests_on_an_extended_curve_in": "HSE06, DD-r²SCAN, HISS and r²SCAN", "Marcus's_barrier_eV": {"HSE06": 1.12, "DD-r²SCAN": 1.6, "HISS": 1.06, "r²SCAN": 1.71}, "emitted_light_eV": {"HSE06": 1.46, "DD-r²SCAN": 1.79, "HISS": 1.58, "r²SCAN": 1.55}, "its_width_at_0_K_eV": {"HSE06": 0.41, "DD-r²SCAN": 0.49, "HISS": 0.6, "r²SCAN": 0.39}, "absorbed_light_that_frees_the_carrier_eV": {"HSE06": 2.56, "DD-r²SCAN": 2.92, "HISS": 3.04, "r²SCAN": 2.3}, "doubts_on_the_cross_section": "In HSE06 the capture releases over three times its relaxation energy, where one vibration gives far too little, and other routes usually take over.", "direct_multiphonon_cross_section_at_300_K_cm²": {"HSE06": 2.1e-22, "DD-r²SCAN": 2.4e-23, "HISS": 5.4e-20, "r²SCAN": 5.8e-24}, "its_range_among_the_hybrids_in_decades": 3.4, "in_HSE06": {"coupling_eV_per_u½Å": 0.013, "coupling_taken_at": "B_Si–v_Si(-1)", "Sommerfeld_factor_at_300_K": 1.0, "coefficient_at_300_K_cm³_per_s": 4.1e-15, "cross_section_cm²": {"150 K": 2.4e-23, "450 K": 2.1e-21}, "its_activation_energy_near_300_K_eV": 0.13}}, "hole_capture": {"reaction": "B_Si–v_Si(-1) + h⁺ → B_Si–v_Si(0)", "centre": "attractive", "energy_released_eV": {"HSE06": 1.03, "DD-r²SCAN": 1.03, "HISS": 1.18, "r²SCAN": 0.63}, "barrier_rests_on_an_extended_curve_in": "HSE06, HISS and r²SCAN", "Marcus's_barrier_eV": {"HSE06": 0.11, "DD-r²SCAN": 0.1, "HISS": 0.07, "r²SCAN": 0.04}, "emitted_light_eV": {"HSE06": 0.58, "DD-r²SCAN": 0.58, "HISS": 0.64, "r²SCAN": 0.3}, "its_width_at_0_K_eV": {"HSE06": 0.35, "DD-r²SCAN": 0.36, "HISS": 0.38}, "absorbed_light_that_frees_the_carrier_eV": {"HSE06": 1.68, "DD-r²SCAN": 1.71, "HISS": 2.1, "r²SCAN": 1.06}, "doubts_on_the_cross_section": "An attractive centre often captures much faster through its hydrogen-like states. A value over 2.6e-14 cm² passes what s-wave scattering allows at 300 K, so it only shows that the capture is very fast.", "direct_multiphonon_cross_section_at_300_K_cm²": {"HSE06": 3.1e-15, "DD-r²SCAN": 3e-15, "HISS": 2.9e-15, "r²SCAN": 4e-14}, "its_range_among_the_hybrids_in_decades": 0.0, "in_HSE06": {"coupling_eV_per_u½Å": 0.053, "coupling_taken_at": "B_Si–v_Si(0)", "Sommerfeld_factor_at_300_K": 13.0, "coefficient_at_300_K_cm³_per_s": 2.9e-08, "cross_section_cm²": {"150 K": 5e-15, "450 K": 3e-15}, "its_activation_energy_near_300_K_eV": -0.01}}, "agreement_between_methods": {"the_level_lies": {"in the gap's lower half": "HSE06, DD-r²SCAN, HISS and r²SCAN"}, "the_lower_barrier_on_the_curves_is": {"the hole's": "HSE06, DD-r²SCAN and r²SCAN", "neither, within 0.05 eV or both too high": "HISS"}, "the_electron's_capture_is": {"inverted": "HSE06, DD-r²SCAN, HISS and r²SCAN"}, "the_hole's_capture_is": {"inverted": "HSE06, DD-r²SCAN, HISS and r²SCAN"}, "range_of_λ_among_the_hybrids_as_percent_of_its_mean": 30}, "atoms_in_HSE06": {"orbital_that_takes_the_carrier": "By Löwdin's projections at x = 0.5 and one k-point, which can make like atoms differ, it has 49% on C1 (mostly p), 12% on C4 (mostly p) and 5% on C5 (mostly p), and 4% on the half of the atoms that is furthest from the defect.", "bonds_and_near_distances_that_change_most_Å_from_0_to_-1": ["C1–C5 3.777 → 3.585", "C1–C7 3.566 → 3.401", "C1–C6 3.565 → 3.400", "C4–B1 1.930 → 1.772", "C1–B1 1.582 → 1.658", "C4–Si1 1.946 → 1.876", "C3–B1 1.708 → 1.773", "C1–Si2 1.929 → 1.869", "Si3–C1 1.928 → 1.870"], "shortest_distances_between_a_vacancy's_neighbours_Å": ["C–C 3.37 → 3.39 (3.08 in the perfect crystal)", "C–C 3.37 → 3.40 (3.09 in the perfect crystal)", "C–C 3.41 → 3.40 (3.09 in the perfect crystal)", "C–C 3.56 → 3.40 (3.09 in the perfect crystal)", "C–C 3.57 → 3.40 (3.08 in the perfect crystal)", "C–C 3.78 → 3.58 (3.08 in the perfect crystal)"], "columns": "atom | place at x = 0, in Å from the defect's middle | move to x = 1, in Å | moments at x = 0 and 1, in μB | Bader charges likewise", "nearest_atoms": ["B1 | -1.51 0.06 0.04 | -0.09 -0.11 -0.08 | 0.01 -0.03 | 1.77 1.78", "C1 | -0.57 -0.98 -0.70 | 0.22 0.03 0.03 | -0.01 -0.53 | -1.89 -2.10", "C2 | -1.57 1.62 -0.61 | -0.01 -0.02 -0.01 | 0.00 0.00 | -2.71 -2.70", "C3 | -1.57 -0.04 1.75 | -0.01 -0.02 -0.01 | 0.00 0.00 | -2.70 -2.69", "C4 | -2.98 -0.96 -0.68 | -0.06 0.07 0.05 | 0.01 -0.04 | -2.32 -2.66", "C5 | 3.20 -1.01 -0.72 | 0.03 -0.02 -0.01 | -0.51 -0.55 | -2.23 -2.25", "C6 | 1.52 -0.07 2.04 | -0.01 0.00 -0.01 | 0.57 0.55 | -2.24 -2.25", "C7 | 1.52 1.91 -0.74 | -0.01 -0.01 0.00 | 0.56 0.54 | -2.25 -2.26", "Si1 | -4.57 -0.05 -0.03 | -0.03 -0.01 -0.01 | 0.00 -0.01 | 2.82 2.84", "Si2 | -0.10 -2.72 -0.01 | 0.05 0.04 -0.01 | 0.00 -0.05 | 2.83 2.84", "Si3 | -0.10 -0.92 -2.56 | 0.05 0.00 0.05 | 0.00 -0.05 | 2.84 2.85"]}, "curves_in_HSE06": {"columns": "x | Q in u½Å | the cell's energy in eV above its own minimum, of B_Si–v_Si(0) | of B_Si–v_Si(-1). Brackets mark a point that the curve leaves out, as one charge's electrons are changing their state there or before it, and a dash one that wasn't obtained.", "points": ["-3.01 | -4.12 | 2.691 | –", "-2.34 | -3.20 | 1.470 | –", "-1.51 | -2.07 | 0.588 | –", "-0.66 | -0.90 | 0.119 | (0.842)", "0.00 | 0.00 | 0.000 | 0.563", "0.25 | 0.34 | 0.019 | 0.351", "0.50 | 0.68 | 0.081 | 0.166", "0.75 | 1.03 | 0.192 | 0.043", "1.00 | 1.37 | 0.356 | 0.000", "1.45 | 1.99 | 0.805 | 0.154", "1.89 | 2.59 | (1.414) | 0.606", "2.35 | 3.21 | (2.249) | 1.396", "2.84 | 3.88 | – | 2.584"]}, "host_crystal": {"primitive_cell_Å": ["3.0779 0.0000 0.0000", "-1.5390 2.6655 0.0000", "0.0000 0.0000 10.0772"], "supercell_matrix": [[0, 4, 0], [2, -1, -1], [-5, -2, 0]], "nearest_image_Å": 12.3, "means_over_directions_in_r²SCAN": {"optical_permittivity": 6.64, "static_permittivity": 10.0, "mean_longitudinal_optical_phonon_meV": 121}, "masses_of_one_band_and_valley_in_HSE06": {"electron": {"density_of_states": 0.35, "harmonic_mean": 0.34}, "hole": {"density_of_states": 1.6, "harmonic_mean": 0.68}}}, "notes_on_the_results": {"notes_with_values_in_HSE06_unless_they_name_another_method": ["The search for starts, in HSE06 or r²SCAN, met a state well under its own lowest B_Si–v_Si(0), at this charge or another, in which the host had rearranged further or another defect had formed. That state wasn't taken as a start.", "B_Si–v_Si(0) has opposed moments, and may be a broken-symmetry stand-in for its true spin state.", "In the search for starts B_Si–v_Si(-1) had another spin within 0.1 eV, so its spin is undecided.", "In r²SCAN the search's lowest B_Si–v_Si(-1) had a net spin of 2 μB, but that method's values here are at HSE06's spin.", "B_Si–v_Si(-1) has opposed moments, and may be a broken-symmetry stand-in for its true spin state."]}, "run_times": ["HSE06 relaxation and search for lower electronic states in our DFT code, 3 runs (159 atoms): 21 to 35 s each on one H100.", "HSE06 in our DFT code: both charges' relaxations, the points of both curves, and the searches for lower electronic states (159 atoms): 190 s on one H100.", "HSE06 relaxation of the perfect supercell, and band edges in the primitive cell, in our DFT code (160 atoms): 12 s on one H200.", "HSE06 electron–phonon couplings with the band edges in our DFT code (159 atoms): 121 s on one H100.", "DD-r²SCAN in our DFT code: both charges' relaxations, the points of both curves, and the searches for lower electronic states (159 atoms): 221 s on one H100.", "DD-r²SCAN relaxation of the perfect supercell, and band edges in the primitive cell, in our DFT code (160 atoms): 15 s on one H100.", "HISS in our DFT code: both charges' relaxations, the points of both curves, and the searches for lower electronic states (159 atoms): 227 s on one H100.", "HISS relaxation of the perfect supercell, and band edges in the primitive cell, in our DFT code (160 atoms): 33 s on one H200.", "r²SCAN in our DFT code: both charges' relaxations, the points of both curves, and the searches for lower electronic states (159 atoms): 1,573 s on 32 vCPUs (AMD EPYC 9755).", "r²SCAN relaxation of the perfect supercell, and band edges in the primitive cell, in our DFT code (160 atoms): 17 s on 32 vCPUs (AMD EPYC)."]}